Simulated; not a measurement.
{"fragment": "Cp", "formula": "C5H5", "abbreviations": {"Cp": "cyclopentadienyl, C5H5"}, "face": "Mo₃Si(110)", "about": "Part of a network of reactions for the thermal atomic layer deposition of Mo3Si on itself. The slab was cut from the crystal at rev-vdW-DF2's lattice (a = 4.891 Å), and is 6.7 Å thick, with its lowest 44% of atoms held and Si outermost. In rev-vdW-DF2 it had the lowest surface energy of 15 endings of 5 low-index faces that aren't polar, each in its smallest cell, at chemical potentials midway between those of the film's equilibria with its two neighbouring solids. In rev-vdW-DF2's tests of this slab with Cl, CO and an adatom, a finer k-mesh than the energies' moved an energy of adsorption by up to 0.008 eV (0.5%), a wider cell (where the site was the same) by 0.005 eV (0.3%), and more held layers by 0.05 eV (3.1%), where the percentages are of those energies' mean size.", "method": "Plane-wave PAW DFT. rev-vdW-DF2 made the structures and vibrations, from starts that learned potentials proposed, and r²SCAN+rVV10, optB88-vdW and RPBE are single points on those structures. optB88-vdW is close kin to rev-vdW-DF2, so their agreement shows little, and RPBE has no dispersion, so it binds large fragments too weakly. A star marks what is adsorbed. Each fragment is alone in its cell on a clean face, where a film that grows is crowded and rough. Energies are electronic, with no zero-point energy unless they say so. The slab is Mo48Si24, with its lowest 32 atoms held, in a cell of 1.35 nm² by 22.5 Å, with a dipole correction. Its k-mesh is 2×2 shifted for structures and 3×3 shifted for energies, which are extrapolated from a Gaussian smearing of 0.2 eV. Each energy had a search for lower electronic states. rev-vdW-DF2's also tested for a magnet, and the other methods have spin only where it found one. Free molecules and solids were relaxed in rev-vdW-DF2 too, in cells and meshes of their own, and each method has one cutoff for them and the slab. Atoms count as bonded within 1.22 times the sum of their covalent radii plus 0.1 Å, and hollows of different stacking aren't told apart. Wavenumbers are with the slab held still, so by the reduced mass the stretch of a bond to one of its atoms is too low, by up to about half where that atom is much the lighter.", "search": "The learned potential PET-MAD relaxed 112 starts, which were made by docking it at random sites. It then tried 96 changes to the lowest. Another learned potential relaxed 144 more starts. DFT relaxed 5 of the proposed structures.", "known_errors": ["Against 9 binding energies of H, O and small molecules on Ru, Rh and Ir, derived from measurements, the mean absolute error was 0.33 eV (29% of the mean size) in rev-vdW-DF2, 0.49 (43%) in r²SCAN+rVV10, 0.33 (29%) in optB88-vdW and 0.29 (25%) in RPBE. In rev-vdW-DF2, all of them were too strong. RPBE's error is mostly that of NH₃ and two alkanes, which it binds too weakly or not at all. In rev-vdW-DF2, 7 differences between them of over 0.2 eV (0.61 on average) were 25% off, and 100% had the right sign. So rev-vdW-DF2 missed our pass mark (0.2 eV and 25%, with differences under 50% off and 85% right in sign). Trends between faces are barely tested. No measured case had a halogen, a precursor or a large ligand, or was on Mo or a compound.", "A random 75 early fragments were searched again, about three times as hard and from another seed. In rev-vdW-DF2 that found a state over 0.1 eV lower (3% of a mean formation energy) in 6 of them, by at most 0.8 eV. The larger ones among them had had about 50 to 65 starts on PET-MAD, where later ones have 112."], "first_starts_that_became_something_else_on_PET-MAD": {"cyclo[CCHCHCHCH]* + H*": 2}, "formation_energy_eV": {"reaction": "5 CH4(g) → (Cp)* + 7.5 H2(g)", "rev-vdW-DF2": 5.17, "r²SCAN+rVV10": 5.91, "optB88-vdW": 5.13, "RPBE": 6.61, "range": "1.48 eV, 26% of their mean size (0.78 eV without RPBE)", "signs": "agree"}, "in_rev-vdW-DF2": {"bonded": "C to 1 Mo; C to 1 Si", "bonds_to_the_slab_Å": {"C5–Mo(s)": [2.64], "C7–Si(s)": [2.02]}, "own_bonds_Å": {"C1–C3": 1.44, "C3–C5": 1.39, "C5–C7": 1.48, "C1–C9": 1.38, "C7–C9": 1.46}, "bader_charge_e": -0.52, "bader_charges_e": {"C1": -0.04, "C3": -0.07, "C5": -0.16, "C7": -0.47, "C9": -0.04}, "work_function_eV": {"clean": 4.7, "with_it": 4.4}, "d_band_centre_of_the_bonded_atoms_when_clean_eV": -0.28, "largest_move_of_a_slab_atom_Å": 0.11, "wavenumbers_cm-1": "65 73 100 137 215 284 559 604 719 745 796 810 828 854 896 949 986 1037 1060 1096 1229 1281 1372 1392 1483 3040 3109 3112 3128 3141", "poses_and_their_eV_above_it_on_the_structures_mesh": [["C to 1 Mo; C to 1 Si", 0.0], ["C to 1 Mo (×3); C to 1 Mo and 1 Si; C to 1 Si", 0.03], ["C to 1 Mo and 1 Si; C to 1 Mo (×3); C to 1 Si", 0.03], ["C to 1 Si; C to 1 Mo (×2); C to 1 Mo and 1 Si", 0.27]], "structure_Å": "C1 0.00 0.00 2.87; H2 0.62 0.80 3.27; C3 -1.35 0.15 2.42; H4 -1.95 1.06 2.50; C5 -1.81 -1.07 1.93; H6 -2.84 -1.35 1.72; C7 -0.70 -2.04 2.05; H8 -0.91 -3.09 2.29; C9 0.37 -1.32 2.72; H10 1.35 -1.74 2.95; Mo(s) -1.80 -0.06 -0.51; Si(s) -0.18 -2.06 0.09"}, "run_times": ["a search for a fragment's poses with the learned potential PET-MAD (82 atoms): 495 s on 16 vCPUs (Intel Xeon).", "relaxations with a learned potential, and not DFT (82 atoms): 26 s on one shared H100.", "rev-vdW-DF2 relaxation of a slab, 6 runs (72 to 82 atoms): 31 to 369 s each on 16 vCPUs (AMD EPYC, Intel Xeon).", "rev-vdW-DF2 single point on a slab, with a search for lower electronic states, 4 runs (72 to 82 atoms): 19 to 259 s each on 16 vCPUs (AMD EPYC).", "r²SCAN+rVV10 single point on a slab, with a search for lower electronic states, 2 runs (72 to 82 atoms): 95 to 268 s each on 16 vCPUs (AMD EPYC, Intel Xeon).", "optB88-vdW single point on a slab, with a search for lower electronic states, 2 runs (72 to 82 atoms): 30 to 52 s each on 16 vCPUs (AMD EPYC).", "RPBE single point on a slab, with a search for lower electronic states, 2 runs (72 to 82 atoms): 39 to 84 s each on 16 vCPUs (AMD EPYC, Intel Xeon).", "rev-vdW-DF2 force constants of an adsorbate by finite differences in the DFT code, 2 runs (82 atoms): 457 to 574 s each on 16 vCPUs (AMD EPYC, Intel Xeon)."]}